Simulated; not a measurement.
{"material": "amorphous Ta₀.₆P₀.₄O₂.₅ on Si", "family": "amorphous insulators on silicon, germanium and other cubic channels", "design": {"channel": "Si", "host": "Ta", "guest": "P", "share": 0.4, "nitrogen": 0}, "what": "one cell of amorphous Ta₀.₆P₀.₄O₂.₅", "formula": "Ta18O75P12", "method": "Quenched from the melt with the learned potential PET-MAD, which also gave the vibrations, and relaxed with its cell in r²SCAN (our DFT code). The gap with vibrations is from one snapshot, so its difference from the gap at rest is noisy. A gap is at Γ. It passes over one filled level for every 20 anions, and up to as many empty ones that are spread over fewer than ten atoms. The optical permittivity is from r²SCAN in VASP.", "check_against_measurements": {"summary": "This method failed its check, against internal photoemission from one group on 12 channels and photoemission from seven groups on silicon. Between channels, a change in the insulator's conduction edge over the channel's valence edge was 0.68 eV off (root mean square), where 0.5 was allowed and predicting no change gives 0.70. A change of insulator was 0.69 eV off for electrons, against 0.64, and 0.87 for holes, against 0.92. Without silica, both were about twice as far off as predicting no change. Against internal photoemission, the conduction edges of insulators other than silica lay 0.5 eV too low on silicon, on average, and 0.5 eV too high on germanium. Barriers for holes were 0.7 eV too high on average, and Al₂O₃'s and HfO₂'s on silicon 0.9 to 2.3 eV too high. Nine of the alloy channels weren't compared, SiGe among them. The channel's gap, which the barrier for electrons subtracts, is unchecked, as are the density, the permittivity and the bonds.", "properties": {}}, "caveats": ["By our own rule, a cell is partly crystallised if its cations' strongest Bragg peak is over half a perfect crystal's. Glassy ones have 0.15 to 0.4 of it, and some lie between.", "The hybrid's gaps of these glasses can miss those of real films by about 2 eV either way. Silica's is 9.9 eV against a measured 8.9 (Afanas'ev and Stesmans, 2000)."], "quench_ps": 14.1, "partly_crystallised": false, "density_g_cm3": 4.28, "optical_permittivity_zz": 2.787, "gap_ev": {"r2scan": 3.901, "hse06": 5.031, "dielectric_dependent_pbe0": 6.87, "dielectric_dependent_pbe0_with_vibrations": 6.274}, "cations": {"P": {"anions_around": 4.0, "median_bond_angstrom": 1.536}, "Ta": {"anions_around": 5.778, "median_bond_angstrom": 1.961}}, "largest_force_left_ev_angstrom": 0.042, "structure_from_learned_potential": {"lattice_angstrom": [[12.303, 0.0, 0.0], [0.0, 12.303, 0.0], [0.0, 0.0, 12.303]], "sites_fractional": [["O", 0.3408, 0.5236, 0.1196], ["O", 0.8749, 0.4893, 0.8935], ["O", 0.0807, 0.1024, 0.8339], ["O", 0.2034, 0.7607, 0.4046], ["O", 0.9706, 0.5618, 0.5085], ["O", 0.059, 0.7593, 0.5868], ["P", 0.5581, 0.4595, 0.2731], ["Ta", 0.0089, 0.105, 0.697], ["Ta", 0.349, 0.8885, 0.8005], ["P", 0.2925, 0.8065, 0.3283], ["P", 0.3638, 0.3556, 0.367], ["P", 0.4512, 0.733, 0.4894], ["Ta", 0.5725, 0.5606, 0.0776], ["O", 0.6735, 0.4513, 0.3245], ["O", 0.1427, 0.629, 0.0986], ["O", 0.4904, 0.3935, 0.3562], ["Ta", 0.0093, 0.932, 0.0262], ["O", 0.2235, 0.84, 0.7312], ["O", 0.2913, 0.347, 0.0388], ["Ta", 0.9782, 0.1918, 0.9148], ["O", 0.278, 0.8203, 0.0046], ["O", 0.9598, 0.4575, 0.0883], ["O", 0.4059, 0.946, 0.1285], ["P", 0.2814, 0.4183, 0.1437], ["O", 0.0076, 0.853, 0.1699], ["O", 0.0225, 0.9543, 0.6779], ["O", 0.6188, 0.9926, 0.5972], ["O", 0.8926, 0.1447, 0.7885], ["O", 0.4633, 0.4842, 0.5586], ["O", 0.2799, 0.6188, 0.9248], ["O", 0.3374, 0.3538, 0.2362], ["Ta", 0.8331, 0.4114, 0.0179], ["O", 0.9243, 0.4706, 0.2942], ["Ta", 0.2941, 0.9894, 0.0259], ["O", 0.1752, 0.4725, 0.8386], ["O", 0.7973, 0.3345, 0.1688], ["O", 0.7125, 0.6475, 0.7868], ["O", 0.8475, 0.2642, 0.4051], ["Ta", 0.5022, 0.8539, 0.0493], ["O", 0.6225, 0.7884, 0.9406], ["O", 0.9297, 0.7466, 0.7687], ["O", 0.8544, 0.8952, 0.0186], ["O", 0.9691, 0.7641, 0.3529], ["Ta", 0.1501, 0.3393, 0.7415], ["O", 0.6725, 0.661, 0.1169], ["O", 0.5548, 0.4111, 0.1579], ["O", 0.283, 0.7436, 0.2192], ["P", 0.2172, 0.5872, 0.8209], ["O", 0.1791, 0.5819, 0.5276], ["O", 0.4925, 0.845, 0.5281], ["P", 0.5473, 0.9072, 0.6341], ["O", 0.059, 0.4389, 0.6507], ["O", 0.9308, 0.1751, 0.5686], ["Ta", 0.8119, 0.3799, 0.3061], ["O", 0.5357, 0.5847, 0.9284], ["O", 0.3553, 0.2477, 0.4121], ["O", 0.8511, 0.2711, 0.9668], ["O", 0.2998, 0.924, 0.3254], ["O", 0.1549, 0.9805, 0.0791], ["O", 0.0474, 0.2995, 0.446], ["Ta", 0.0797, 0.6741, 0.4553], ["O", 0.6927, 0.4741, 0.0236], ["O", 0.0295, 0.3171, 0.8348], ["O", 0.0507, 0.8734, 0.8959], ["O", 0.591, 0.8179, 0.7089], ["O", 0.1156, 0.2368, 0.0136], ["Ta", 0.0659, 0.8117, 0.7322], ["Ta", 0.7498, 0.7927, 0.057], ["Ta", 0.047, 0.5413, 0.1892], ["O", 0.2482, 0.2665, 0.8587], ["O", 0.9638, 0.076, 0.0203], ["O", 0.8147, 0.8018, 0.2108], ["P", 0.5657, 0.5542, 0.5793], ["O", 0.307, 0.4532, 0.4182], ["O", 0.3021, 0.1503, 0.023], ["P", 0.9418, 0.2746, 0.4938], ["O", 0.4208, 0.7551, 0.8275], ["P", 0.9534, 0.4831, 0.6033], ["O", 0.2685, 0.3906, 0.6455], ["O", 0.2963, 0.5861, 0.7242], ["O", 0.4364, 0.9478, 0.6894], ["P", 0.9342, 0.7731, 0.2339], ["O", 0.1223, 0.21, 0.6631], ["O", 0.8864, 0.5389, 0.6892], ["Ta", 0.8523, 0.6272, 0.8251], ["O", 0.5265, 0.5762, 0.2504], ["O", 0.4486, 0.9377, 0.9302], ["O", 0.4538, 0.7063, 0.0795], ["O", 0.6326, 0.8897, 0.1149], ["O", 0.5364, 0.6067, 0.6899], ["O", 0.6718, 0.505, 0.5644], ["Ta", 0.2842, 0.6843, 0.0709], ["O", 0.2664, 0.9963, 0.8739], ["O", 0.9463, 0.661, 0.1781], ["O", 0.8272, 0.6917, 0.9655], ["Ta", 0.5642, 0.6942, 0.8182], ["Ta", 0.3073, 0.5181, 0.5763], ["P", 0.2332, 0.2455, 0.9796], ["O", 0.552, 0.6551, 0.4888], ["O", 0.4096, 0.7512, 0.3719], ["O", 0.098, 0.587, 0.324], ["O", 0.8903, 0.3791, 0.5606], ["O", 0.3641, 0.6828, 0.5572], ["O", 0.1231, 0.6656, 0.8005], ["O", 0.1632, 0.4278, 0.1738]]}, "structure_after_r2scan": {"lattice_angstrom": [[12.838, 0.013, -0.092], [0.013, 12.293, 0.66], [-0.092, 0.66, 11.908]], "sites_fractional": [["O", 0.3221, 0.5011, 0.1413], ["O", 0.8039, 0.4885, 0.8918], ["O", 0.064, 0.0637, 0.8732], ["O", 0.1925, 0.78, 0.3824], ["O", 0.9767, 0.572, 0.5193], ["O", 0.0717, 0.768, 0.576], ["P", 0.5517, 0.4424, 0.279], ["Ta", 0.0211, 0.1012, 0.7168], ["Ta", 0.3519, 0.8791, 0.8232], ["P", 0.2769, 0.8027, 0.2957], ["P", 0.3566, 0.345, 0.3931], ["P", 0.4303, 0.7639, 0.4799], ["Ta", 0.5857, 0.5723, 0.0845], ["O", 0.6583, 0.4015, 0.3295], ["O", 0.15, 0.6191, 0.0928], ["O", 0.4747, 0.3794, 0.3605], ["Ta", 0.0156, 0.9438, 0.9974], ["O", 0.2242, 0.8442, 0.7571], ["O", 0.2687, 0.3294, 0.0664], ["Ta", 0.9657, 0.1955, 0.9338], ["O", 0.2919, 0.8108, 0.9993], ["O", 0.9617, 0.4759, 0.0675], ["O", 0.434, 0.9187, 0.1224], ["P", 0.2597, 0.3983, 0.1689], ["O", 0.0027, 0.8649, 0.1537], ["O", 0.0333, 0.9573, 0.6823], ["O", 0.5694, 0.0305, 0.5746], ["O", 0.9037, 0.1517, 0.799], ["O", 0.4589, 0.5125, 0.5458], ["O", 0.2871, 0.6092, 0.9213], ["O", 0.3119, 0.3248, 0.2687], ["Ta", 0.8342, 0.4219, 0.035], ["O", 0.9086, 0.4797, 0.2829], ["Ta", 0.2955, 0.9717, 0.0595], ["O", 0.1907, 0.4585, 0.8473], ["O", 0.8104, 0.3151, 0.1794], ["O", 0.7231, 0.6808, 0.7465], ["O", 0.857, 0.2751, 0.4213], ["Ta", 0.5302, 0.8382, 0.0477], ["O", 0.6465, 0.7897, 0.9079], ["O", 0.9439, 0.7319, 0.7565], ["O", 0.8658, 0.9008, 0.9713], ["O", 0.9653, 0.7604, 0.341], ["Ta", 0.1644, 0.3298, 0.7566], ["O", 0.6426, 0.7076, 0.1099], ["O", 0.5362, 0.4169, 0.1559], ["O", 0.2846, 0.7115, 0.2197], ["P", 0.2268, 0.5756, 0.8177], ["O", 0.1826, 0.5886, 0.5204], ["O", 0.4555, 0.8773, 0.5153], ["P", 0.5146, 0.9332, 0.6194], ["O", 0.0733, 0.4352, 0.6564], ["O", 0.9518, 0.1796, 0.5811], ["Ta", 0.8059, 0.3807, 0.3062], ["O", 0.5729, 0.5869, 0.9268], ["O", 0.3543, 0.2452, 0.4686], ["O", 0.8606, 0.285, 0.9784], ["O", 0.2661, 0.9134, 0.2317], ["O", 0.1524, 0.9611, 0.0569], ["O", 0.0506, 0.3205, 0.4481], ["Ta", 0.0762, 0.6844, 0.4535], ["O", 0.7212, 0.5037, 0.0992], ["O", 0.0426, 0.3075, 0.8428], ["O", 0.053, 0.8464, 0.89], ["O", 0.5769, 0.8374, 0.681], ["O", 0.1064, 0.2155, 0.0368], ["Ta", 0.0751, 0.8057, 0.7382], ["Ta", 0.7624, 0.8079, 0.0255], ["Ta", 0.0485, 0.5447, 0.1887], ["O", 0.2452, 0.2484, 0.8874], ["O", 0.9485, 0.073, 0.0418], ["O", 0.8207, 0.7962, 0.1858], ["P", 0.5584, 0.5816, 0.5606], ["O", 0.3054, 0.4501, 0.4232], ["O", 0.2874, 0.1311, 0.0701], ["P", 0.9533, 0.2872, 0.5029], ["O", 0.4321, 0.7462, 0.8162], ["P", 0.9672, 0.4814, 0.6179], ["O", 0.2726, 0.3901, 0.6528], ["O", 0.304, 0.5796, 0.7209], ["O", 0.4158, 0.9505, 0.6921], ["P", 0.9366, 0.7749, 0.2147], ["O", 0.1374, 0.1951, 0.6916], ["O", 0.9045, 0.5226, 0.7098], ["Ta", 0.8418, 0.6303, 0.8133], ["O", 0.5474, 0.5659, 0.2661], ["O", 0.4829, 0.906, 0.9147], ["O", 0.4516, 0.6809, 0.0714], ["O", 0.6557, 0.9119, 0.0662], ["O", 0.5461, 0.6139, 0.6807], ["O", 0.6567, 0.5375, 0.5268], ["Ta", 0.2943, 0.6634, 0.0672], ["O", 0.3104, 0.0024, 0.9027], ["O", 0.9589, 0.6705, 0.1586], ["O", 0.8246, 0.6886, 0.9542], ["Ta", 0.5757, 0.7088, 0.8002], ["Ta", 0.3076, 0.5229, 0.5707], ["P", 0.2206, 0.2262, 0.0128], ["O", 0.5337, 0.6979, 0.4775], ["O", 0.3908, 0.7952, 0.3556], ["O", 0.0908, 0.591, 0.3221], ["O", 0.9055, 0.3819, 0.5743], ["O", 0.3502, 0.698, 0.5446], ["O", 0.1345, 0.6516, 0.7893], ["O", 0.1462, 0.4134, 0.1948]]}, "run_times": ["r²SCAN and HSE06 on the channel's crystal in our DFT code (8 atoms): 26 s on 16 vCPUs (Intel Xeon).", "melt, quench and vibrations of the glass with PET-MAD, 6 runs (105 atoms): 2,458 to 2,575 s each on 4 vCPUs (AMD EPYC).", "r²SCAN relaxation of the glass in our DFT code, 6 runs (105 atoms): 384 to 1,016 s each on 16 vCPUs (AMD EPYC, Intel Xeon).", "levels of the glass in our DFT code, once with HSE06 and twice with dielectric-dependent PBE0, 6 runs (105 atoms): 274 to 601 s each on 16 vCPUs (AMD EPYC, Intel Xeon).", "melt and quench of the insulator on the channel with PET-MAD, 10 runs (216 atoms): 609 to 1,135 s each on 16 vCPUs (AMD EPYC, Intel Xeon).", "r²SCAN relaxation of the stack in our DFT code, 10 runs (216 atoms): 138 to 379 s each on 16 vCPUs (AMD EPYC, Intel Xeon)."]}